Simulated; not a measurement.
{"formula": "Ba4Ga3Si20", "space_group": "Pm-3n", "property": "Bader charges", "method": {"name": "r²SCAN, with Bader's analysis of the density", "program": "our DFT code", "known_error": "In our tests on over 100 crystals, our DFT code's and VASP's mean charges of an element differed by 0.01 e in the median, and by about 0.3 e at most, in perchlorates, where our DFT code's match a calculation with all the electrons."}, "notes": ["Sites are numbered by element in the order of the structure's list, and are given only where an element's atoms differ by 0.05 e or more.", "A Bader charge is not an oxidation state: in a salt it's usually smaller, and in an alloy it also counts how the atoms share the space.", "Our own script averages the atoms' charges, and gives any maximum of the density on a bond between two like atoms of a non-metal or metalloid to those atoms.", "Electrons between the atoms, as in an electride, count as an atom's unless the density has a maximum there."], "values": {"mean_charges_e": {"Ba": 1.3, "Ga": 0.07, "Si": -0.27}, "charges_of_unlike_sites_e": {"Ba1": 1.23, "Ba2": 1.32, "Si1": -0.16, "Si2": -0.34}, "mean_basin_volumes_Å3": {"Ba": 26.1, "Ga": 18.8, "Si": 20.3}}, "structure": {"cell": {"a": 10.428}, "sites": [["Ba", "2a", 0, 0, 0], ["Ba", "6c", 0.25, 0, 0.5], ["Ga", "6d", 0.25, 0.5, 0], ["Si", "16i", 0.1854, 0.1854, 0.1854], ["Si", "24k", 0, 0.1176, 0.3033]], "relaxed_in": "r²SCAN", "starting_structure": "a calculated one from the Materials Project"}, "ground_state": {"method": "r²SCAN", "program": "our DFT code", "energy_above_hull_meV_per_atom": 8, "magnetic_order": "none"}, "run_times": {"this_property": ["Our DFT code, r²SCAN single point with Bader charges (54 atoms, 5×5×5 k-mesh): 16 s on 16 vCPUs (AMD EPYC)."]}}